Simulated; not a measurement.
{"formula": "OsSi2", "space_group": "C2/m", "property": "Seebeck coefficient against doping and temperature", "of": {"carriers": "holes"}, "method": {"name": "Boltzmann equation at a constant relaxation time, on r²SCAN's bands with spin–orbit coupling", "program": "The DFT code and BoltzTraP2 26.3.1", "known_error": "In our tests on six undoped semimetals at 300 K, it had the wrong sign in four, and missed the measured coefficients by 9 to 177 μV/K. In later tests with the DFT code on ScAs and WSi₂, whose bands overlap by over 1 eV, it had the right signs, and missed their small coefficients by up to 7 μV/K. Our only test on a doped crystal whose bands overlap by over 0.1 eV in r²SCAN was Cu₃SbSe₄, which is really a semiconductor, and there it missed measured coefficients by up to 340 μV/K."}, "notes": ["BoltzTraP2 interpolated the bands from 674 k-points that symmetry leaves distinct, and misses further points near the edges by about 1 meV.", "In an intermetallic compound of a transition metal, HSE06 can make the gap far too wide.", "Each mass is that of one parabolic band with as many holes and the same conductivity or Seebeck coefficient. Those are of the holes alone, and count the undoped crystal's own among them.", "The values without an axis are for grains of all orientations side by side. In so low a symmetry the axes are the conductivity's principal ones, which are found anew at each doping and temperature.", "While one sign of carrier conducts, the coefficient depends on how the relaxation time changes with energy, and not on its length. The second set of values has scattering in proportion to the density of states, which in doped crystals missed measurements by more, nearly always falling short, and sometimes had the wrong sign. Among undoped semimetals it had the measured sign in CoSi, NbP, NbAs, TaAs and ScAs, but on r²SCAN's bands not in Fe₂VAl.", "Doping only moves the Fermi level in the static crystal's bands, which is crude at 10²¹ per cm³. Phonon drag and polarons are left out, and whether the crystal can be so doped or so heated isn't calculated.", "The remaining notes are on the crystal's structure and ground state.", "A real form can lie above another if it is made at high pressure or temperature. DFT can also misrank two forms, as r²SCAN puts rutile above anatase, and hcp Co above bcc."], "caution": "Some of these results are doubtful; see the notes after them.", "structure": {"cell": {"a": 8.643, "b": 2.997, "c": 7.485, "beta": 118.93}, "sites": [["Os", "4i", 0.1552, 0, 0.2022], ["Si", "4i", 0.1421, 0, 0.5282], ["Si", "4i", 0.394, 0, 0.101]], "relaxed_in": "r²SCAN", "starting_structure": "a calculated one from the Materials Project"}, "values": {"net_doping_per_cm3": [1e+18, 1e+19, 1e+20, 1e+21], "seebeck_coefficient_microvolt_per_K": {"300 K": [42, 43, 53, 40], "600 K": [42, 44, 57, 69], "900 K": [39, 40, 52, 83]}, "seebeck_coefficient_with_scattering_by_density_of_states_microvolt_per_K": {"300 K": [7, 9, 31, 38], "600 K": [16, 18, 33, 63], "900 K": [25, 26, 36, 71]}, "seebeck_coefficient_by_axis_microvolt_per_K": {"best conducting": {"300 K": [84, 85, 85, 40], "600 K": [100, 100, 105, 72], "900 K": [102, 103, 108, 92]}, "second": {"300 K": [-26, -24, -11, 41], "600 K": [-44, -43, -28, 58], "900 K": [-57, -56, -44, 53]}, "third": {"300 K": [-30, -29, -17, 40], "600 K": [-53, -51, -38, 58], "900 K": [-61, -60, -49, 53]}}, "conductivity_over_relaxation_time_1e18_per_ohm_m_s": {"300 K": [16, 17, 18, 52], "600 K": [23, 23, 24, 52], "900 K": [30, 30, 31, 55]}, "conductivity_over_relaxation_time_by_axis_1e18_per_ohm_m_s": {"best conducting": {"300 K": [31, 31, 37, 120], "600 K": [42, 42, 47, 120], "900 K": [55, 55, 59, 130]}, "second": {"300 K": [12, 12, 11, 22], "600 K": [17, 17, 16, 23], "900 K": [23, 22, 22, 25]}, "third": {"300 K": [6.9, 6.9, 6.6, 11], "600 K": [9.7, 9.7, 9.2, 12], "900 K": [13, 13, 12, 14]}}, "undoped_seebeck_coefficient_microvolt_per_K": {"300 K": 42, "600 K": 42, "900 K": 39}, "undoped_seebeck_coefficient_with_scattering_by_density_of_states_microvolt_per_K": {"300 K": 6, "600 K": 16, "900 K": 25}, "undoped_seebeck_coefficient_by_axis_microvolt_per_K": {"best conducting": {"300 K": 84, "600 K": 99, "900 K": 102}, "second": {"300 K": -26, "600 K": -44, "900 K": -57}, "third": {"300 K": -30, "600 K": -53, "900 K": -61}}, "undoped_conductivity_over_relaxation_time_1e18_per_ohm_m_s": {"300 K": 16, "600 K": 23, "900 K": 30}, "undoped_conductivity_over_relaxation_time_by_axis_1e18_per_ohm_m_s": {"best conducting": {"300 K": 31, "600 K": 42, "900 K": 55}, "second": {"300 K": 12, "600 K": 17, "900 K": 23}, "third": {"300 K": 6.9, "600 K": 9.7, "900 K": 13}}, "undoped_carriers_of_each_sign_per_cm3": {"300 K": 1.8e+20, "600 K": 2.5e+20, "900 K": 3.4e+20}, "fermi_level_below_the_valence_band_top_eV": {"300 K": [0.04, 0.04, 0.06, 0.19], "600 K": [0.03, 0.03, 0.05, 0.19], "900 K": [0.03, 0.03, 0.04, 0.19]}, "conductivity_mass_in_electron_masses": {"300 K": [0.52, 0.52, 0.52, 0.55], "600 K": [0.53, 0.53, 0.54, 0.56], "900 K": [0.55, 0.55, 0.55, 0.58]}, "seebeck_mass_in_electron_masses": {"300 K": [1.9, 1.9, 1.9, 1.4], "600 K": [1.6, 1.6, 1.6, 1.3], "900 K": [1.5, 1.5, 1.5, 1.3]}, "highest_power_factor_over_relaxation_time_1e10_W_per_m_K2_s": {"300 K": 10, "600 K": 25, "900 K": 38}, "doping_at_that_power_factor_per_cm3": {"300 K": 6e+20, "600 K": 9e+20, "900 K": 1e+21}, "seebeck_coefficient_at_that_power_factor_microvolt_per_K": {"300 K": 56, "600 K": 74, "900 K": 83}, "overlap_of_these_bands_eV": 0.12}, "ground_state": {"method": "r²SCAN", "program": "dft", "energy_above_hull_meV_per_atom": 72, "magnetic_order": "none"}, "notes_on_the_results": {"notes": ["The undoped crystal's own electrons and holes change the coefficient by 10 μV/K or more up to 10²⁰ per cm³ at 300 K, up to 10²⁰ at 600 K and up to 10²¹ at 900 K, and the second set's often at heavier doping and lower temperature too. Those values hang on the overlap, and on giving electrons and holes the same relaxation time. HSE06 gives these bands a gap of 0.24 eV.", "The bands have an overlap of 0.12 eV, against an overlap of 0.16 eV without spin–orbit coupling. A narrow gap or an overlap can change much with the method, and these results with it.", "Within 0.3 eV of their top, the valence bands have maxima at a point near k = (0.3, 0.45, 0.01) (4 valleys). Here k is in the reciprocal axes of the conventional cell. Valleys with a barrier of under 15 meV between them count as one.", "If the real crystal has a gap, even HSE06 may leave it too narrow or closed, since the structure was relaxed without one, which can move the bonds that set it.", "The undoped values hang on the overlap, and the coefficient above all on the assumption that electrons and holes have the same relaxation time.", "The highest power factor is sought among the dopings of 10¹⁷ to 10²¹ per cm³ that give the coefficient the carriers' own sign, and leave the Fermi level within 0.5 eV of the overlap. At 900 K it is still rising at one of those limits. At 300, 600 and 900 K its coefficient is under 100 μV/K in size, so the carriers' own conduction of heat would leave a poor thermoelectric.", "The remaining notes are on the crystal's structure and ground state.", "The crystal lies 72 meV per atom above another structure of this formula, one from the Materials Project in space group Cmce.", "The ground state's bands, in r²SCAN, touch or overlap only slightly, and that functional can close a real gap."]}, "run_times": {"this_property": ["r²SCAN+SOC single point with band energies, 3 runs (6 atoms, 675 k-points): from 7 s (bands at 144 k-points) to 37 s (bands at 268 k-points) on 16 vCPUs, summing to 75 s.", "BoltzTraP2, band interpolation and Boltzmann transport (6 atoms, 3 bands, 674 irreducible k-points): 10 s on 4 vCPUs (Intel Xeon).", "BoltzTraP2, band interpolation and search for valleys (6 atoms, 3 bands, 674 irreducible k-points): 9 s on 4 vCPUs (Intel Xeon).", "Together these used 21 vCPU-minutes."]}}